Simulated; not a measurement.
{"material": "Rh₂Sn on AlGaN₂(000-1)", "family": "contacts to nitride semiconductors", "design": {"semiconductor": "AlGaN2", "face": "(000-1)", "contact": "Rh2Sn"}, "name": "Rh₂Sn on AlGaN₂(000-1)", "semiconductor": "AlGaN2", "semiconductor_face": "(000-1)", "contact": "Rh2Sn", "contact_structure": "relaxed from COD 1522864", "contact_space_group": "Pnma", "spin": "none, so any magnetic order is left out", "terminating_element": null, "segregated_element": null, "method": "Periodic cells of alternating semiconductor and contact, each with two interfaces and its own orientation of the contact, which takes the strain. The learned potential PET-MAD chose each cell's endings and arrangement. Our DFT code then relaxed all but the semiconductor's middle in r²SCAN (PAW, 480 eV). A barrier joins r²SCAN's Fermi level to the bulk's HSE06 band edges through the electrostatic potential in that middle, with spin–orbit coupling in the valence edge. It is the named face's, and the interface energy is the mean of that face's and the opposite one's. The interface energy is against the bulk semiconductor and the strained contact, whose strain energy is the learned potential's, at the chemical potentials given, which are in the middle of any range that is left free, and against the pure element for any added atoms. That with no reservoir has each cell at the potentials that favour it least, of those that the two crystals allow with the difference between the two mixed elements held as given. A relaxation has settled once its forces are under 0.12 eV/Å and the next step promises under 0.03 eV, or once they are under 0.35 eV/Å and two steps have gained under 0.03 eV.", "check_against_measurements": {"summary": "This method failed its comparison with measurements on such contacts. Against published electron barriers of 13 contacts on GaN and AlN, it was 1.16 eV off (root mean square), though studies of n-type and p-type layers differ by more than that among themselves. Within one study, the difference between two contacts was 1.00 eV off, which is worse than the 0.42 eV of predicting none. AlGaN₂, BN, most compounds and interface energies are unchecked. That comparison came before the search was made to favour stoichiometric faces, and a rerun of most of its cases was still worse than predicting none. The calculated gaps of GaN and AlN are 3.15 and 5.61 eV, against a measured 3.43 (Liu et al., MRS Proceedings) and 6.02 (Physical Review B 82, 075208, 2010). So these values are this method's, and aren't known to be a real contact's.", "properties": {}}, "notes": ["across this face the ordered alloy is a stack of pure planes, and each face is tried with only three of its four endings, so which parent compound's layer the contact meets, and a surplus of up to a plane, needn't be a preference", "on this polar face the barrier is rough, as the potential's slope in the semiconductor's middle is followed in a straight line to the face", "every interface is clean and at 0 K; the search lets the outer 3 to 4 Å of each crystal mix, which for a reactive metal can take up most or all of the contact, as that may be only 11 Å thick", "the search is short and can miss the lowest arrangement, and the barriers have no image lowering or band bending", "the k-mesh is shifted to leave out the zone's centre, so states at a band's very edge aren't sampled; a negative barrier means that the Fermi level lies in the band, and its size is rough", "VASP supplied the band edges' small steps from the k-mesh to the true extrema, and the spin–orbit shift", "the two mixed elements' chemical potentials differ as the energies of formation of AlN and GaN do, or as nearly as the contact allows", "in choosing the cells, any more or less N than a stoichiometric face has was priced at whichever end of the semiconductor's range of chemical potentials favours it least", "AlGaN₂ is an ordered crystal, which stands for the alloy with equal parts", "the search could add or remove outer atoms, so the element that meets the contact needn't be the one that usually ends this face"], "electron_barrier_eV": 2.47, "hole_barrier_eV": 1.71, "hse06_band_gap_eV": 4.18, "interface_energy_J_per_m2": 1.97, "interface_energy_with_no_reservoir_J_per_m2": 2.27, "values_are": "means over the cells", "cells_without_a_result": 0, "barrier_standard_error_eV": 0.64, "barrier_standard_error_is": "from these cells' scatter", "chemical_potentials_against_the_elements_eV": {"Al": -2.6, "Ga": -0.65, "N": -0.65, "Rh": -0.31, "Sn": -0.62}, "cells": [{"contact_face": "(011)", "contact_strains_percent": [3.8, -1.8], "area_angstrom2": 51.4, "formula": "Al30Ga27N54Rh25Sn14", "electron_barrier_eV": 1.84, "hole_barrier_eV": 2.34, "interface_energy_J_per_m2": 1.72, "rough_electron_barrier_at_the_opposite_face_eV": 1.78, "k_mesh": [6, 4, 1], "largest_force_eV_per_angstrom": 0.056, "relaxation_settled": true, "thickest_mixed_layer_angstrom": 0.0, "contact_atoms": 39, "contact_atoms_over_3.6_angstrom_from_the_semiconductors": 24, "structure_from_the_learned_potential": {"lattice_angstrom": [[4.718, 2.724, 0.0], [-4.718, 8.172, 0.0], [2.853, -3.863, 36.763]], "species": ["Rh", "Rh", "Rh", "Rh", "Rh", "Rh", "Sn", "Sn", "Sn", "Sn", "Rh", "Rh", "Al", "Al", "Al", "Al", "Al", "Al", "N", "N", "N", "N", "N", "N", "Ga", "Ga", "Ga", "Ga", "Ga", "N", "Ga", "N", "N", "N", "N", "N", "Al", "Al", "Al", "Al", "Al", "Al", "N", "N", "N", "N", "N", "N", "Ga", "Ga", "Ga", "Ga", "Ga", "Ga", "N", "N", "N", "N", "N", "N", "Al", "Al", "Al", "Al", "Al", "Al", "N", "N", "N", "N", "N", "N", "Ga", "Ga", "Ga", "Ga", "Ga", "Ga", "N", "N", "N", "N", "N", "N", "Al", "Al", "Al", "Al", "Al", "Al", "N", "N", "N", "N", "N", "N", "Ga", "Ga", "Ga", "Ga", "Ga", "Ga", "N", "N", "N", "N", "N", "N", "Al", "Al", "Al", "Al", "Al", "Al", "N", "N", "N", "N", "N", "N", "Ga", "Ga", "Ga", "Sn", "Rh", "Sn", "Rh", "Rh", "Rh", "Rh", "Rh", "Sn", "Sn", "Rh", "Sn", "Sn", "Rh", "Rh", "Rh", "Rh", "Rh", "Rh", "Rh", "Rh", "Sn", "Sn", "Sn", "Sn", "Rh", "Rh"], "cartesian_positions_angstrom": [[1.807, 7.225, -15.235], [2.25, 2.042, -15.165], [-0.38, 5.5, -15.134], [0.18, 0.298, -15.104], [-0.622, 8.331, -14.055], [2.536, 4.716, -13.822], [0.28, 3.02, -13.646], [-2.75, 6.774, -13.78], [3.651, 2.507, -12.911], [0.65, 6.336, -12.914], [-1.587, 4.615, -12.635], [1.535, 0.901, -12.406], [-1.608, 2.822, -10.616], [-3.05, 5.375, -10.526], [-1.546, 8.173, -10.496], [1.579, 2.733, -10.451], [-0.104, 5.393, -10.417], [-4.683, 8.189, -10.392], [-3.102, 9.093, -9.92], [0.052, 9.051, -10.0], [3.144, 3.683, -9.973], [0.005, 3.589, -9.892], [-1.594, 6.4, -9.858], [1.514, 6.305, -9.872], [0.021, 9.058, -7.954], [3.14, 3.662, -7.952], [1.562, 6.339, -7.913], [-1.58, 6.36, -7.887], [-0.009, 3.621, -7.904], [-0.005, 10.89, -7.331], [-3.127, 9.086, -7.863], [1.585, 2.735, -7.29], [-1.554, 8.182, -7.281], [-0.012, 5.437, -7.271], [1.569, 8.163, -7.278], [3.142, 5.447, -7.27], [1.571, 8.169, -5.369], [-1.564, 8.174, -5.365], [3.146, 5.445, -5.366], [-0.0, 5.445, -5.367], [-0.002, -0.003, -5.388], [1.577, 2.729, -5.371], [0.001, 9.084, -4.821], [-3.148, 9.078, -4.835], [1.572, 6.354, -4.816], [-1.574, 6.356, -4.82], [3.15, 3.627, -4.822], [0.002, 3.628, -4.818], [0.0, 9.08, -2.846], [-3.145, 9.08, -2.846], [1.573, 6.356, -2.846], [-1.573, 6.356, -2.846], [3.145, 3.632, -2.846], [0.0, 3.632, -2.846], [1.573, 8.172, -2.178], [-1.573, 8.172, -2.178], [3.145, 5.448, -2.178], [0.0, 5.448, -2.178], [0.0, 0.0, -2.178], [1.573, 2.724, -2.178], [1.573, 8.172, -0.286], [-1.573, 8.172, -0.286], [3.145, 5.448, -0.286], [0.0, 5.448, -0.286], [0.0, 0.0, -0.286], [1.573, 2.724, -0.286], [0.0, 9.08, 0.286], [-3.145, 9.08, 0.286], [1.573, 6.356, 0.286], [-1.573, 6.356, 0.286], [3.145, 3.632, 0.286], [0.0, 3.632, 0.286], [0.0, 9.08, 2.252], [-3.145, 9.08, 2.252], [1.573, 6.356, 2.252], [-1.573, 6.356, 2.252], [3.145, 3.632, 2.252], [0.0, 3.632, 2.252], [1.573, 8.172, 2.919], [-1.573, 8.172, 2.919], [3.145, 5.448, 2.919], [0.0, 5.448, 2.919], [0.0, 0.0, 2.919], [1.573, 2.724, 2.919], [1.573, 8.174, 4.807], [-1.574, 8.172, 4.808], [3.146, 5.449, 4.805], [-0.0, 5.451, 4.809], [0.004, -0.001, 4.808], [1.576, 2.722, 4.809], [-0.002, 9.078, 5.396], [-3.144, 9.076, 5.402], [1.574, 6.36, 5.389], [-1.578, 6.359, 5.399], [3.151, 3.63, 5.386], [0.001, 3.632, 5.378], [-0.001, 3.631, 7.325], [3.155, 3.634, 7.336], [-0.006, 9.077, 7.349], [1.575, 6.361, 7.342], [-3.14, 9.076, 7.362], [-1.581, 6.362, 7.357], [1.578, 2.733, 7.997], [-0.002, 5.448, 7.992], [3.147, 5.448, 8.006], [-4.717, 8.162, 8.04], [1.56, 8.177, 8.045], [-1.568, 8.173, 8.066], [1.566, 2.779, 9.868], [0.011, 5.41, 9.861], [-0.004, 10.883, 9.92], [-1.537, 2.736, 9.892], [1.544, 8.172, 9.929], [-1.56, 8.179, 9.958], [1.57, 0.936, 10.45], [0.004, 3.636, 10.458], [3.155, 3.636, 10.487], [1.562, 6.34, 10.447], [-1.568, 6.335, 10.469], [-0.004, 9.086, 10.614], [1.375, 1.409, 12.266], [-1.385, 5.898, 12.304], [3.298, 3.826, 12.448], [1.703, 6.076, 12.58], [-0.266, 3.463, 12.704], [-0.045, 9.143, 12.923], [2.562, 2.23, 14.122], [-2.711, 5.369, 14.21], [0.276, 0.706, 14.255], [-0.195, 6.468, 14.29], [2.646, 5.204, 15.01], [0.326, 3.686, 15.29], [-2.388, 7.67, 15.496], [-0.205, 9.111, 15.668], [3.725, 3.286, 16.609], [1.153, 6.9, 16.612], [1.567, 1.716, 16.73], [-1.257, 5.432, 16.698], [-3.555, 6.981, 17.91], [1.402, 4.468, 17.707], [-0.81, 2.893, 17.861], [-1.036, 8.032, 18.036], [3.353, 2.648, 19.089], [1.655, 7.204, 19.164], [1.176, 1.124, 19.215], [-0.633, 5.573, 19.223], [2.781, 5.004, 20.213], [-0.051, 8.84, 20.407], [0.614, 3.465, 20.354], [-2.343, 7.192, 20.53]]}, "structure_relaxed_in_r2scan": {"lattice_angstrom": [[4.718, 2.724, 0.0], [-4.718, 8.172, 0.0], [2.851, -3.857, 36.862]], "species": ["Rh", "Rh", "Rh", "Rh", "Rh", "Rh", "Sn", "Sn", "Sn", "Sn", "Rh", "Rh", "Al", "Al", "Al", "Al", "Al", "Al", "N", "N", "N", "N", "N", "N", "Ga", "Ga", "Ga", "Ga", "Ga", "N", "Ga", "N", "N", "N", "N", "N", "Al", "Al", "Al", "Al", "Al", "Al", "N", "N", "N", "N", "N", "N", "Ga", "Ga", "Ga", "Ga", "Ga", "Ga", "N", "N", "N", "N", "N", "N", "Al", "Al", "Al", "Al", "Al", "Al", "N", "N", "N", "N", "N", "N", "Ga", "Ga", "Ga", "Ga", "Ga", "Ga", "N", "N", "N", "N", "N", "N", "Al", "Al", "Al", "Al", "Al", "Al", "N", "N", "N", "N", "N", "N", "Ga", "Ga", "Ga", "Ga", "Ga", "Ga", "N", "N", "N", "N", "N", "N", "Al", "Al", "Al", "Al", "Al", "Al", "N", "N", "N", "N", "N", "N", "Ga", "Ga", "Ga", "Sn", "Rh", "Sn", "Rh", "Rh", "Rh", "Rh", "Rh", "Sn", "Sn", "Rh", "Sn", "Sn", "Rh", "Rh", "Rh", "Rh", "Rh", "Rh", "Rh", "Rh", "Sn", "Sn", "Sn", "Sn", "Rh", "Rh"], "cartesian_positions_angstrom": [[1.838, 7.169, -15.352], [2.308, 2.01, -15.323], [-0.342, 5.456, -15.231], [0.205, 0.251, -15.234], [-0.526, 8.246, -14.14], [2.598, 4.597, -14.007], [0.29, 3.012, -13.765], [-2.709, 6.735, -13.871], [3.769, 2.466, -12.967], [0.704, 6.197, -12.973], [-1.623, 4.557, -12.736], [1.641, 0.942, -12.722], [-1.6, 2.823, -10.602], [-3.066, 5.385, -10.567], [-1.631, 8.243, -10.541], [1.599, 2.641, -10.515], [-0.088, 5.406, -10.44], [-4.62, 8.222, -10.44], [-3.116, 9.097, -9.737], [0.035, 9.068, -10.013], [3.153, 3.67, -10.006], [0.029, 3.586, -9.925], [-1.597, 6.416, -9.906], [1.52, 6.323, -9.876], [0.008, 9.069, -7.994], [3.14, 3.65, -7.992], [1.561, 6.348, -7.932], [-1.587, 6.378, -7.94], [0.006, 3.615, -7.948], [-0.023, 10.884, -7.293], [-3.134, 9.088, -7.831], [1.586, 2.754, -7.258], [-1.542, 8.176, -7.252], [-0.02, 5.438, -7.287], [1.567, 8.175, -7.287], [3.147, 5.445, -7.285], [1.569, 8.174, -5.389], [-1.56, 8.172, -5.369], [3.145, 5.447, -5.388], [-0.007, 5.445, -5.39], [-0.012, -0.006, -5.389], [1.576, 2.738, -5.372], [0.004, 9.083, -4.8], [-3.148, 9.08, -4.818], [1.569, 6.355, -4.816], [-1.576, 6.354, -4.807], [3.148, 3.636, -4.801], [-0.004, 3.634, -4.806], [0.0, 9.08, -2.846], [-3.145, 9.08, -2.846], [1.573, 6.356, -2.846], [-1.573, 6.356, -2.846], [3.145, 3.632, -2.846], [0.0, 3.632, -2.846], [1.573, 8.172, -2.178], [-1.573, 8.172, -2.178], [3.145, 5.448, -2.178], [0.0, 5.448, -2.178], [0.0, 0.0, -2.178], [1.573, 2.724, -2.178], [1.573, 8.172, -0.286], [-1.573, 8.172, -0.286], [3.145, 5.448, -0.286], [0.0, 5.448, -0.286], [0.0, 0.0, -0.286], [1.573, 2.724, -0.286], [0.0, 9.08, 0.286], [-3.145, 9.08, 0.286], [1.573, 6.356, 0.286], [-1.573, 6.356, 0.286], [3.145, 3.632, 0.286], [0.0, 3.632, 0.286], [0.0, 9.08, 2.252], [-3.145, 9.08, 2.252], [1.573, 6.356, 2.252], [-1.573, 6.356, 2.252], [3.145, 3.632, 2.252], [0.0, 3.632, 2.252], [1.573, 8.172, 2.919], [-1.573, 8.172, 2.919], [3.145, 5.448, 2.919], [0.0, 5.448, 2.919], [0.0, 0.0, 2.919], [1.573, 2.724, 2.919], [1.572, 8.174, 4.812], [-1.574, 8.172, 4.813], [3.146, 5.449, 4.81], [-0.002, 5.452, 4.815], [0.003, -0.0, 4.813], [1.575, 2.722, 4.814], [-0.003, 9.079, 5.391], [-3.143, 9.077, 5.395], [1.573, 6.361, 5.382], [-1.578, 6.359, 5.395], [3.15, 3.632, 5.379], [0.001, 3.633, 5.373], [-0.001, 3.632, 7.33], [3.156, 3.634, 7.338], [-0.006, 9.076, 7.351], [1.574, 6.363, 7.343], [-3.139, 9.077, 7.364], [-1.583, 6.362, 7.363], [1.58, 2.734, 7.981], [-0.001, 5.45, 7.978], [3.145, 5.449, 7.989], [-4.715, 8.163, 8.021], [1.56, 8.175, 8.034], [-1.567, 8.174, 8.049], [1.569, 2.779, 9.867], [0.009, 5.412, 9.861], [-0.006, 10.884, 9.917], [-1.539, 2.737, 9.889], [1.537, 8.167, 9.935], [-1.561, 8.182, 9.956], [1.57, 0.94, 10.427], [0.004, 3.636, 10.424], [3.16, 3.641, 10.461], [1.56, 6.336, 10.443], [-1.572, 6.335, 10.444], [-0.007, 9.089, 10.593], [1.373, 1.387, 12.262], [-1.408, 5.911, 12.293], [3.312, 3.843, 12.435], [1.714, 6.057, 12.596], [-0.269, 3.492, 12.681], [-0.069, 9.142, 12.935], [2.536, 2.271, 14.086], [-2.744, 5.37, 14.181], [0.277, 0.699, 14.252], [-0.212, 6.454, 14.26], [2.606, 5.264, 15.107], [0.336, 3.663, 15.275], [-2.416, 7.641, 15.474], [-0.266, 9.115, 15.648], [3.718, 3.296, 16.577], [1.073, 6.922, 16.586], [1.58, 1.702, 16.733], [-1.278, 5.382, 16.681], [-3.595, 6.98, 17.888], [1.394, 4.478, 17.697], [-0.77, 2.852, 17.891], [-1.06, 7.975, 18.011], [3.339, 2.646, 19.066], [1.694, 7.171, 19.095], [1.194, 1.085, 19.217], [-0.61, 5.537, 19.212], [2.812, 4.989, 20.226], [-0.044, 8.805, 20.34], [0.66, 3.433, 20.369], [-2.32, 7.146, 20.522]]}}, {"contact_face": "(001)", "contact_strains_percent": [-0.8, -1.8], "area_angstrom2": 68.5, "formula": "Al40Ga32N72Rh44Sn24", "electron_barrier_eV": 3.11, "hole_barrier_eV": 1.07, "interface_energy_J_per_m2": 2.23, "rough_electron_barrier_at_the_opposite_face_eV": 1.34, "k_mesh": [6, 2, 1], "largest_force_eV_per_angstrom": 0.099, "relaxation_settled": true, "thickest_mixed_layer_angstrom": 0.0, "contact_atoms": 68, "contact_atoms_over_3.6_angstrom_from_the_semiconductors": 51, "structure_from_the_learned_potential": {"lattice_angstrom": [[4.718, 2.724, 0.0], [-6.291, 10.896, 0.0], [1.459, 0.434, 39.268]], "species": ["Sn", "Sn", "Sn", "Rh", "Rh", "Rh", "Rh", "Rh", "Sn", "Sn", "Sn", "Rh", "Rh", "Rh", "Al", "Al", "Al", "Al", "Al", "Al", "Al", "N", "N", "N", "N", "N", "N", "N", "N", "Al", "Ga", "Ga", "Ga", "Ga", "Ga", "Ga", "Ga", "Ga", "N", "N", "N", "N", "N", "N", "N", "N", "Al", "Al", "Al", "Al", "Al", "Al", "Al", "Al", "N", "N", "N", "N", "N", "N", "N", "N", "Ga", "Ga", "Ga", "Ga", "Ga", "Ga", "Ga", "Ga", "N", "N", "N", "N", "N", "N", "N", "N", "Al", "Al", "Al", "Al", "Al", "Al", "Al", "Al", "N", "N", "N", "N", "N", "N", "N", "N", "Ga", "Ga", "Ga", "Ga", "Ga", "Ga", "Ga", "Ga", "N", "N", "N", "N", "N", "N", "N", "N", "Al", "Al", "Al", "Al", "Al", "Al", "Al", "Al", "N", "N", "N", "N", "N", "N", "N", "N", "Ga", "Ga", "Ga", "Ga", "Ga", "Ga", "Ga", "Ga", "N", "N", "N", "N", "N", "N", "N", "N", "Al", "Al", "Al", "Al", "Al", "Al", "Al", "Al", "N", "N", "N", "N", "N", "N", "N", "N", "Rh", "Sn", "Sn", "Sn", "Rh", "Rh", "Rh", "Rh", "Rh", "Sn", "Sn", "Sn", "Rh", "Rh", "Rh", "Rh", "Rh", "Rh", "Sn", "Sn", "Sn", "Rh", "Rh", "Rh", "Rh", "Rh", "Rh", "Sn", "Sn", "Sn", "Rh", "Rh", "Rh", "Rh", "Rh", "Rh", "Sn", "Sn", "Sn", "Rh", "Rh", "Rh", "Rh", "Rh", "Rh", "Sn", "Sn", "Sn", "Rh", "Rh", "Rh", "Rh", "Rh", "Rh"], "cartesian_positions_angstrom": [[1.214, 5.374, -14.725], [-3.138, 12.591, -14.609], [-0.949, 8.811, -14.651], [-5.387, 11.202, -14.653], [-3.305, 7.683, -14.504], [-0.995, 3.957, -14.501], [1.551, 3.282, -13.186], [-2.61, 10.395, -13.28], [-2.608, 5.49, -13.228], [-0.795, 1.758, -13.094], [-5.026, 9.083, -13.044], [-0.252, 6.574, -12.948], [-0.058, 9.279, -12.187], [-4.82, 11.618, -12.165], [-0.024, 5.51, -10.668], [1.595, 2.776, -10.612], [-3.058, 10.845, -10.582], [-1.579, 8.127, -10.533], [1.519, 8.16, -10.405], [-6.258, 10.9, -10.354], [0.003, 10.897, -10.318], [-0.001, 3.677, -10.01], [1.576, 6.338, -9.947], [-1.612, 6.333, -9.923], [3.162, 3.628, -9.889], [-4.646, 11.838, -9.909], [-3.119, 9.056, -9.907], [-0.036, 9.054, -9.84], [-1.569, 11.811, -9.869], [-1.564, 2.709, -10.362], [-1.573, 6.348, -7.94], [0.01, 3.65, -7.98], [-3.129, 9.082, -7.919], [1.563, 6.343, -7.927], [-1.584, 11.803, -7.889], [-4.697, 11.812, -7.915], [3.142, 3.626, -7.904], [-0.013, 9.068, -7.841], [-1.562, 2.733, -7.312], [-3.141, 5.434, -7.287], [-4.713, 8.178, -7.282], [-6.281, 10.903, -7.287], [1.562, 2.732, -7.295], [-1.584, 8.153, -7.265], [-0.004, 5.444, -7.296], [-3.146, 10.89, -7.268], [0.003, 10.899, -5.366], [-3.145, 10.895, -5.362], [1.578, 8.164, -5.371], [-1.576, 8.162, -5.359], [3.151, 5.452, -5.388], [0.001, 5.444, -5.381], [0.004, 0.004, -5.372], [1.568, 2.729, -5.377], [-1.572, 11.806, -4.82], [-4.717, 11.808, -4.821], [0.001, 9.077, -4.825], [-3.145, 9.078, -4.813], [1.574, 6.35, -4.826], [-1.572, 6.348, -4.817], [3.145, 3.634, -4.83], [-0.002, 3.632, -4.822], [-1.573, 11.804, -2.846], [-4.718, 11.804, -2.846], [0.0, 9.08, -2.846], [-3.145, 9.08, -2.846], [1.573, 6.356, -2.846], [-1.573, 6.356, -2.846], [3.145, 3.632, -2.846], [0.0, 3.632, -2.846], [0.0, 10.896, -2.178], [-3.145, 10.896, -2.178], [1.573, 8.172, -2.178], [-1.573, 8.172, -2.178], [3.145, 5.448, -2.178], [0.0, 5.448, -2.178], [0.0, 0.0, -2.178], [1.573, 2.724, -2.178], [0.0, 10.896, -0.286], [-3.145, 10.896, -0.286], [1.573, 8.172, -0.286], [-1.573, 8.172, -0.286], [3.145, 5.448, -0.286], [0.0, 5.448, -0.286], [0.0, 0.0, -0.286], [1.573, 2.724, -0.286], [-1.573, 11.804, 0.286], [-4.718, 11.804, 0.286], [0.0, 9.08, 0.286], [-3.145, 9.08, 0.286], [1.573, 6.356, 0.286], [-1.573, 6.356, 0.286], [3.145, 3.632, 0.286], [0.0, 3.632, 0.286], [-1.573, 11.804, 2.252], [-4.718, 11.804, 2.252], [0.0, 9.08, 2.252], [-3.145, 9.08, 2.252], [1.573, 6.356, 2.252], [-1.573, 6.356, 2.252], [3.145, 3.632, 2.252], [0.0, 3.632, 2.252], [0.0, 10.896, 2.919], [-3.145, 10.896, 2.919], [1.573, 8.172, 2.919], [-1.573, 8.172, 2.919], [3.145, 5.448, 2.919], [0.0, 5.448, 2.919], [0.0, 0.0, 2.919], [1.573, 2.724, 2.919], [0.002, 10.896, 4.823], [-3.143, 10.895, 4.813], [1.574, 8.173, 4.823], [-1.571, 8.173, 4.813], [3.144, 5.449, 4.814], [0.001, 5.45, 4.813], [0.0, -0.002, 4.814], [1.574, 2.725, 4.82], [-1.576, 11.803, 5.389], [-4.718, 11.798, 5.377], [-0.004, 9.077, 5.386], [-3.139, 9.082, 5.388], [1.571, 6.353, 5.391], [-1.568, 6.359, 5.389], [3.15, 3.634, 5.385], [-0.005, 3.634, 5.378], [-3.127, 9.088, 7.358], [-1.558, 6.368, 7.36], [-4.719, 11.793, 7.339], [-0.011, 3.638, 7.339], [-1.582, 11.802, 7.359], [1.566, 6.35, 7.362], [3.155, 3.638, 7.352], [-0.012, 9.073, 7.355], [1.57, 2.724, 7.944], [-4.708, 8.176, 7.966], [-3.139, 5.457, 7.971], [-1.578, 2.732, 8.023], [-1.569, 13.613, 8.022], [-1.577, 8.171, 8.055], [-0.001, 5.434, 8.038], [-3.158, 10.904, 8.037], [-4.651, 8.147, 9.84], [1.548, 2.71, 9.819], [-3.136, 5.521, 9.847], [-6.251, 10.888, 9.929], [-1.558, 2.76, 9.931], [-0.004, 5.402, 9.963], [-3.186, 10.917, 9.962], [-1.55, 8.185, 10.008], [0.02, 9.098, 10.449], [3.124, 3.618, 10.359], [1.552, 6.406, 10.426], [-1.538, 11.761, 10.428], [1.534, 0.971, 10.489], [0.036, 3.565, 10.493], [-3.152, 9.105, 10.488], [-1.554, 6.337, 10.492], [0.638, 2.175, 12.337], [-1.151, 10.95, 12.382], [1.064, 7.124, 12.392], [3.041, 3.56, 12.456], [-3.414, 9.439, 12.592], [-1.384, 5.93, 12.593], [0.543, 9.378, 13.693], [-1.553, 13.069, 13.862], [2.691, 5.717, 13.865], [-4.006, 11.657, 13.896], [0.237, 4.303, 13.906], [-1.849, 8.001, 13.988], [0.324, 6.772, 15.013], [-1.823, 10.495, 15.007], [2.4, 3.186, 15.086], [-4.154, 9.106, 15.32], [-2.043, 5.449, 15.32], [0.067, 1.838, 15.37], [2.612, 5.739, 16.481], [0.52, 9.368, 16.342], [-1.574, 12.992, 16.485], [0.322, 4.419, 16.637], [-1.763, 8.063, 16.641], [-3.861, 11.661, 16.622], [3.008, 3.54, 17.833], [0.907, 7.214, 17.798], [-1.156, 10.775, 17.797], [0.742, 2.225, 18.04], [-1.361, 5.877, 18.029], [-3.454, 9.489, 18.056], [-1.412, 3.422, 19.086], [-3.524, 7.032, 19.089], [-5.605, 10.665, 19.112], [0.946, 4.789, 19.442], [-1.164, 8.393, 19.453], [-3.243, 12.025, 19.417], [3.108, 3.588, 20.496], [0.998, 7.241, 20.496], [-1.098, 10.85, 20.489], [0.635, 2.22, 20.709], [-1.437, 5.813, 20.701], [-3.532, 9.397, 20.748], [2.721, 5.801, 21.867], [0.614, 9.431, 21.919], [-1.483, 13.039, 21.93], [0.284, 4.409, 22.121], [-1.809, 7.994, 22.13], [-3.927, 11.647, 21.99], [2.446, 3.186, 23.148], [0.371, 6.864, 23.218], [-1.81, 10.458, 23.152], [0.064, 1.841, 23.499], [-1.988, 5.5, 23.5], [-4.201, 9.076, 23.55]]}, "structure_relaxed_in_r2scan": {"lattice_angstrom": [[4.718, 2.724, 0.0], [-6.291, 10.896, 0.0], [1.39, 0.39, 39.273]], "species": ["Sn", "Sn", "Sn", "Rh", "Rh", "Rh", "Rh", "Rh", "Sn", "Sn", "Sn", "Rh", "Rh", "Rh", "Al", "Al", "Al", "Al", "Al", "Al", "Al", "N", "N", "N", "N", "N", "N", "N", "N", "Al", "Ga", "Ga", "Ga", "Ga", "Ga", "Ga", "Ga", "Ga", "N", "N", "N", "N", "N", "N", "N", "N", "Al", "Al", "Al", "Al", "Al", "Al", "Al", "Al", "N", "N", "N", "N", "N", "N", "N", "N", "Ga", "Ga", "Ga", "Ga", "Ga", "Ga", "Ga", "Ga", "N", "N", "N", "N", "N", "N", "N", "N", "Al", "Al", "Al", "Al", "Al", "Al", "Al", "Al", "N", "N", "N", "N", "N", "N", "N", "N", "Ga", "Ga", "Ga", "Ga", "Ga", "Ga", "Ga", "Ga", "N", "N", "N", "N", "N", "N", "N", "N", "Al", "Al", "Al", "Al", "Al", "Al", "Al", "Al", "N", "N", "N", "N", "N", "N", "N", "N", "Ga", "Ga", "Ga", "Ga", "Ga", "Ga", "Ga", "Ga", "N", "N", "N", "N", "N", "N", "N", "N", "Al", "Al", "Al", "Al", "Al", "Al", "Al", "Al", "N", "N", "N", "N", "N", "N", "N", "N", "Rh", "Sn", "Sn", "Sn", "Rh", "Rh", "Rh", "Rh", "Rh", "Sn", "Sn", "Sn", "Rh", "Rh", "Rh", "Rh", "Rh", "Rh", "Sn", "Sn", "Sn", "Rh", "Rh", "Rh", "Rh", "Rh", "Rh", "Sn", "Sn", "Sn", "Rh", "Rh", "Rh", "Rh", "Rh", "Rh", "Sn", "Sn", "Sn", "Rh", "Rh", "Rh", "Rh", "Rh", "Rh", "Sn", "Sn", "Sn", "Rh", "Rh", "Rh", "Rh", "Rh", "Rh"], "cartesian_positions_angstrom": [[1.25, 5.403, -14.695], [-2.955, 12.647, -14.66], [-0.872, 8.915, -14.712], [-5.232, 11.322, -14.61], [-3.15, 7.688, -14.456], [-0.97, 4.025, -14.497], [1.634, 3.208, -13.29], [-2.599, 10.452, -13.298], [-2.665, 5.439, -13.18], [-0.758, 1.832, -13.078], [-4.934, 9.098, -13.097], [-0.346, 6.6, -13.005], [-0.119, 9.302, -12.227], [-4.798, 11.612, -12.103], [-0.05, 5.534, -10.706], [1.584, 2.772, -10.627], [-3.055, 10.829, -10.581], [-1.58, 8.125, -10.561], [1.512, 8.168, -10.414], [-6.275, 10.885, -10.364], [0.003, 10.89, -10.352], [-0.01, 3.681, -10.018], [1.566, 6.334, -9.955], [-1.621, 6.34, -9.9], [3.148, 3.62, -9.884], [-4.665, 11.834, -9.881], [-3.124, 9.049, -9.892], [-0.039, 9.053, -9.816], [-1.572, 11.798, -9.855], [-1.573, 2.701, -10.423], [-1.578, 6.349, -7.949], [0.004, 3.651, -8.013], [-3.134, 9.074, -7.93], [1.559, 6.34, -7.962], [-1.587, 11.797, -7.899], [-4.704, 11.811, -7.927], [3.135, 3.624, -7.924], [-0.018, 9.066, -7.86], [-1.564, 2.733, -7.313], [-3.147, 5.428, -7.278], [-4.718, 8.174, -7.264], [-6.287, 10.9, -7.278], [1.553, 2.732, -7.289], [-1.587, 8.153, -7.249], [-0.004, 5.441, -7.293], [-3.153, 10.886, -7.259], [-0.0, 10.897, -5.367], [-3.15, 10.894, -5.365], [1.575, 8.16, -5.378], [-1.579, 8.161, -5.361], [3.147, 5.452, -5.4], [-0.001, 5.441, -5.39], [-0.002, 0.004, -5.377], [1.562, 2.729, -5.385], [-1.575, 11.806, -4.811], [-4.721, 11.808, -4.812], [0.0, 9.075, -4.814], [-3.148, 9.079, -4.803], [1.572, 6.347, -4.818], [-1.573, 6.346, -4.81], [3.141, 3.635, -4.823], [-0.005, 3.631, -4.815], [-1.573, 11.804, -2.846], [-4.718, 11.804, -2.846], [0.0, 9.08, -2.846], [-3.145, 9.08, -2.846], [1.573, 6.356, -2.846], [-1.573, 6.356, -2.846], [3.145, 3.632, -2.846], [0.0, 3.632, -2.846], [0.0, 10.896, -2.178], [-3.145, 10.896, -2.178], [1.573, 8.172, -2.178], [-1.573, 8.172, -2.178], [3.145, 5.448, -2.178], [0.0, 5.448, -2.178], [0.0, 0.0, -2.178], [1.573, 2.724, -2.178], [0.0, 10.896, -0.286], [-3.145, 10.896, -0.286], [1.573, 8.172, -0.286], [-1.573, 8.172, -0.286], [3.145, 5.448, -0.286], [0.0, 5.448, -0.286], [0.0, 0.0, -0.286], [1.573, 2.724, -0.286], [-1.573, 11.804, 0.286], [-4.718, 11.804, 0.286], [0.0, 9.08, 0.286], [-3.145, 9.08, 0.286], [1.573, 6.356, 0.286], [-1.573, 6.356, 0.286], [3.145, 3.632, 0.286], [0.0, 3.632, 0.286], [-1.573, 11.804, 2.252], [-4.718, 11.804, 2.252], [0.0, 9.08, 2.252], [-3.145, 9.08, 2.252], [1.573, 6.356, 2.252], [-1.573, 6.356, 2.252], [3.145, 3.632, 2.252], [0.0, 3.632, 2.252], [0.0, 10.896, 2.919], [-3.145, 10.896, 2.919], [1.573, 8.172, 2.919], [-1.573, 8.172, 2.919], [3.145, 5.448, 2.919], [0.0, 5.448, 2.919], [0.0, 0.0, 2.919], [1.573, 2.724, 2.919], [-0.001, 10.895, 4.828], [-3.146, 10.893, 4.818], [1.572, 8.171, 4.828], [-1.573, 8.171, 4.818], [3.142, 5.448, 4.818], [-0.002, 5.449, 4.818], [-0.002, -0.003, 4.818], [1.572, 2.723, 4.825], [-1.579, 11.803, 5.385], [-4.72, 11.797, 5.373], [-0.006, 9.076, 5.38], [-3.142, 9.081, 5.383], [1.569, 6.351, 5.386], [-1.57, 6.358, 5.383], [3.149, 3.634, 5.379], [-0.007, 3.633, 5.373], [-3.133, 9.085, 7.359], [-1.562, 6.363, 7.36], [-4.723, 11.789, 7.34], [-0.015, 3.634, 7.34], [-1.587, 11.798, 7.361], [1.56, 6.347, 7.363], [3.154, 3.636, 7.352], [-0.018, 9.069, 7.356], [1.57, 2.722, 7.936], [-4.712, 8.172, 7.959], [-3.143, 5.453, 7.963], [-1.582, 2.729, 8.016], [-1.572, 13.609, 8.015], [-1.583, 8.165, 8.044], [-0.005, 5.43, 8.029], [-3.163, 10.9, 8.028], [-4.659, 8.143, 9.839], [1.545, 2.707, 9.812], [-3.143, 5.514, 9.844], [-6.258, 10.881, 9.927], [-1.568, 2.757, 9.928], [-0.015, 5.398, 9.958], [-3.195, 10.908, 9.958], [-1.567, 8.174, 10.003], [0.008, 9.088, 10.426], [3.121, 3.616, 10.356], [1.537, 6.404, 10.418], [-1.548, 11.748, 10.418], [1.525, 0.97, 10.48], [0.03, 3.558, 10.48], [-3.168, 9.102, 10.482], [-1.564, 6.324, 10.484], [0.648, 2.184, 12.325], [-1.167, 10.97, 12.384], [1.069, 7.104, 12.391], [3.062, 3.573, 12.451], [-3.429, 9.443, 12.618], [-1.391, 5.914, 12.62], [0.52, 9.368, 13.685], [-1.536, 13.083, 13.858], [2.715, 5.73, 13.858], [-3.997, 11.672, 13.909], [0.256, 4.308, 13.919], [-1.873, 7.987, 14.017], [0.327, 6.774, 15.01], [-1.823, 10.497, 15.008], [2.423, 3.203, 15.07], [-4.154, 9.113, 15.349], [-2.036, 5.45, 15.354], [0.093, 1.857, 15.408], [2.62, 5.74, 16.465], [0.513, 9.364, 16.33], [-1.574, 13.0, 16.466], [0.332, 4.431, 16.657], [-1.758, 8.056, 16.676], [-3.849, 11.667, 16.642], [2.984, 3.53, 17.821], [0.906, 7.198, 17.804], [-1.169, 10.783, 17.805], [0.722, 2.218, 18.055], [-1.365, 5.864, 18.054], [-3.463, 9.484, 18.055], [-1.43, 3.404, 19.094], [-3.528, 7.026, 19.066], [-5.626, 10.66, 19.095], [0.92, 4.768, 19.461], [-1.167, 8.389, 19.467], [-3.267, 12.016, 19.43], [3.106, 3.588, 20.493], [0.99, 7.22, 20.49], [-1.104, 10.857, 20.488], [0.645, 2.203, 20.73], [-1.458, 5.816, 20.726], [-3.534, 9.411, 20.723], [2.742, 5.815, 21.874], [0.65, 9.443, 21.858], [-1.428, 13.075, 21.906], [0.298, 4.411, 22.138], [-1.805, 8.024, 22.169], [-3.879, 11.663, 22.029], [2.463, 3.212, 23.133], [0.381, 6.881, 23.166], [-1.75, 10.487, 23.142], [0.086, 1.873, 23.542], [-1.977, 5.499, 23.511], [-4.12, 9.109, 23.543]]}}], "notes_on_the_results": {"notes": ["the search could add or remove atoms at the chemical potentials given, as if from a reservoir, and the interface energy includes what that gained; had the two crystals been their only source, with pure elements left over or the alloy's proportions shifted, the same cells would give 2.27 J/m², or less if those elements reacted in turn"]}, "run_times": ["structure search with the learned potential PET-MAD, 2 runs (150 to 212 atoms): 711 to 848 s each on 16 vCPUs (Intel Xeon).", "r²SCAN relaxation in our DFT code, 2 runs (150 to 212 atoms): 414 to 1,324 s each on 16 vCPUs (Intel Xeon).", "r²SCAN single point in our DFT code (150 atoms): 1,651 s on 16 vCPUs (Intel Xeon).", "r²SCAN single point in our DFT code (212 atoms): 373 s on 16 vCPUs (Intel Xeon)."]}